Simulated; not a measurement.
{"formula": "Y2O2S", "space_group": "P-3m1", "property": "Seebeck coefficient against doping and temperature", "of": {"carriers": "holes"}, "method": {"name": "Boltzmann equation at a constant relaxation time, on r²SCAN's bands with spin–orbit coupling", "program": "The DFT code and BoltzTraP2 26.3.1", "known_error": "In our only tests with gaps over 1 eV in r²SCAN, on three oxides and TiCoSb, whose gaps reach 2.2 eV, it fell short of all 14 measured coefficients, typically by a third."}, "notes": ["BoltzTraP2 interpolated the bands from 129 k-points that symmetry leaves distinct, and misses further points near the edges by about 1 meV.", "Each mass is that of one parabolic band with as many holes and the same conductivity or Seebeck coefficient.", "The values without an axis are for grains of all orientations side by side.", "While one sign of carrier conducts, the coefficient depends on how the relaxation time changes with energy, and not on its length. The second set of values has scattering in proportion to the density of states, which in doped crystals missed measurements by more, nearly always falling short, and sometimes had the wrong sign.", "The highest power factor is sought among the dopings of 10¹⁷ to 10²¹ per cm³ that give the coefficient the carriers' own sign, and leave the Fermi level within 0.5 eV of the gap.", "Doping only moves the Fermi level in the static crystal's bands, which is crude at 10²¹ per cm³. Phonon drag and polarons are left out, and whether the crystal can be so doped or so heated isn't calculated.", "The remaining notes are on the crystal's structure and ground state.", "The gap in r²SCAN is typically 20 to 30% too narrow, by our tests."], "values": {"net_doping_per_cm3": [1e+18, 1e+19, 1e+20, 1e+21], "seebeck_coefficient_microvolt_per_K": {"300 K": [597, 400, 217, 70], "600 K": [694, 496, 300, 118], "900 K": [739, 541, 344, 153]}, "seebeck_coefficient_with_scattering_by_density_of_states_microvolt_per_K": {"300 K": [512, 318, 148, 54], "600 K": [632, 435, 246, 91], "900 K": [691, 493, 298, 120]}, "seebeck_coefficient_by_axis_microvolt_per_K": {"a": {"300 K": [598, 402, 218, 70], "600 K": [695, 497, 301, 118], "900 K": [739, 541, 343, 152]}, "c": {"300 K": [574, 378, 194, 57], "600 K": [674, 476, 282, 119], "900 K": [743, 545, 350, 181]}}, "conductivity_over_relaxation_time_1e18_per_ohm_m_s": {"300 K": [0.022, 0.22, 2.2, 21], "600 K": [0.021, 0.21, 2.1, 20], "900 K": [0.02, 0.2, 2.0, 19]}, "conductivity_over_relaxation_time_by_axis_1e18_per_ohm_m_s": {"a": {"300 K": [0.031, 0.31, 3.1, 31], "600 K": [0.03, 0.3, 3.0, 29], "900 K": [0.029, 0.29, 2.8, 27]}, "c": {"300 K": [0.0035, 0.035, 0.33, 2.3], "600 K": [0.0028, 0.028, 0.27, 2.2], "900 K": [0.0025, 0.025, 0.25, 2.3]}}, "fermi_level_below_the_valence_band_top_eV": {"300 K": [-0.11, -0.05, 0.02, 0.15], "600 K": [-0.28, -0.16, -0.03, 0.14], "900 K": [-0.47, -0.29, -0.11, 0.11]}, "conductivity_mass_in_electron_masses": {"300 K": [1.3, 1.3, 1.3, 1.3], "600 K": [1.3, 1.3, 1.3, 1.4], "900 K": [1.4, 1.4, 1.4, 1.5]}, "seebeck_mass_in_electron_masses": {"300 K": [2.2, 2.2, 2.4, 2.4], "600 K": [2.4, 2.4, 2.4, 2.2], "900 K": [2.2, 2.2, 2.2, 2.1]}, "highest_power_factor_over_relaxation_time_1e10_W_per_m_K2_s": {"300 K": 13, "600 K": 30, "900 K": 44}, "doping_at_that_power_factor_per_cm3": {"300 K": 4e+20, "600 K": 6e+20, "900 K": 8e+20}, "seebeck_coefficient_at_that_power_factor_microvolt_per_K": {"300 K": 125, "600 K": 158, "900 K": 168}, "gap_of_these_bands_eV": 3.38}, "structure": {"cell": {"a": 3.792, "c": 6.6}, "sites": [["Y", "2d", "1/3", "2/3", 0.2831], ["O", "2d", "1/3", "2/3", 0.6292], ["S", "1a", 0, 0, 0]], "relaxed_in": "r²SCAN", "starting_structure": "a calculated one from the Materials Project"}, "ground_state": {"method": "r²SCAN", "program": "dft", "energy_above_hull_meV_per_atom": 0, "magnetic_order": "none"}, "notes_on_the_results": {"notes": ["The bands have a gap of 3.38 eV, against a gap of 3.41 eV without spin–orbit coupling.", "Within 0.3 eV of their top, the valence bands have maxima at A (one valley) and at A (one valley, 0.07 eV lower). Valleys with a barrier of under 15 meV between them count as one."]}, "run_times": {"this_property": ["r²SCAN+SOC single point with band energies (5 atoms, 144 k-points, bands at 69 k-points): 18 s on 4 vCPUs (Intel Xeon).", "r²SCAN+SOC single point with band energies (5 atoms, 144 k-points, bands at 96 k-points): 9 s on 16 vCPUs (Intel Xeon).", "BoltzTraP2, band interpolation and Boltzmann transport (5 atoms, 4 bands, 129 irreducible k-points): 6 s on 4 vCPUs (AMD EPYC).", "BoltzTraP2, band interpolation and search for valleys (5 atoms, 4 bands, 129 irreducible k-points): 3 s on 4 vCPUs (AMD EPYC).", "Together these used 4.2 vCPU-minutes."]}}